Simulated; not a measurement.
{"formula": "CaLa2Ni6Pt3", "space_group": "R-3m", "property": "plasma frequency and Fermi velocity", "method": {"name": "r²SCAN", "program": "The DFT code and BoltzTraP2 26.3.1", "known_error": "In our tests on 28 metals, its plasma frequencies missed the measured ones by 13% in the median and were mostly too high, most of all in the magnets Fe and FeSn, at 1.7 and 2.6 times the measured."}, "notes": ["BoltzTraP2 interpolated the bands from 290 irreducible k-points. The sums over the Fermi surface are at 300 K, without spin–orbit coupling. The plasma frequency is Drude's, unscreened. All electrons are taken to have one mean free path λ, which isn't calculated. Correlations that make electrons heavier are left out.", "These are the figures of the magnetic order that is given, and can change much with that order."], "caution": "The crystal's structure or ground state is in some doubt; see the notes after the results.", "values": {"plasma_frequency_eV": 2.63, "rms_fermi_velocity_1e5_m_per_s": 2.89, "resistivity_times_mean_free_path_1e-16_ohm_m2": 22.1, "lowest_plasma_frequency_eV": 2.21, "highest_plasma_frequency_eV": 2.82, "resistivity_times_mean_free_path_along_best_axis_1e-16_ohm_m2": 20.2, "resistivity_times_mean_free_path_along_worst_axis_1e-16_ohm_m2": 27.4, "spin_polarisation_of_current_percent": -7}, "structure": {"cell": {"a": 5.116, "c": 25.773}, "sites": [["Ca", "3a", 0, 0, 0], ["La", "6c", 0, 0, 0.1345], ["Ni", "18h", 0.1655, 0.8345, 0.2523], ["Pt", "3b", 0, 0, 0.5], ["Pt", "6c", 0, 0, 0.3321]], "relaxed_in": "r²SCAN", "starting_structure": "a calculated one from the Open Quantum Materials Database"}, "ground_state": {"method": "r²SCAN", "program": "dft", "energy_above_hull_meV_per_atom": 120, "magnetic_order": "ferromagnetic", "kind_of_order_is_decided_in_this_method": false}, "notes_on_the_results": {"notes": ["The plasma frequency is 2.82 eV in the ab plane and 2.21 along c, with a root mean square of 2.63.", "The resistivity times λ is 20.2 × 10⁻¹⁶ Ω m² in the ab plane and 27.4 along c, with a harmonic mean of 22.1.", "The mean plasma frequency is 1.79 eV for the majority spin and 1.93 eV for the minority spin, which add in squares. In these sums the two spins have 0.15 and 0.36 states per eV and atom, with root-mean-square velocities of 3.60 and 2.53 × 10⁵ m/s. With one relaxation time, the current's spin polarisation is 7%, in favour of the minority spin.", "The remaining notes are on the crystal's structure and ground state.", "The magnetic order is undecided, since the lowest states are too close to rank with confidence. DFT often gives a metal weak moments that the real one lacks, so this one's may not be real."]}, "run_times": {"this_property": ["r²SCAN single point with band energies, 5 runs (12 atoms, 512 k-points, spin-polarised): from 16 s (bands at 50 k-points) to 52 s (bands at 320 k-points) on 16 vCPUs (Intel Xeon), summing to 3.2 min.", "BoltzTraP2, band interpolation and Boltzmann transport, 3 runs (12 atoms): from 5 s (18 bands, 132 irreducible k-points) to 6 s (18 bands, 290 irreducible k-points) on 4 vCPUs (Intel Xeon), summing to 17 s.", "Together these used 52 vCPU-minutes."]}}